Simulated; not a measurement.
{"step": "CpH* → (Cp)* + H*", "abbreviations": {"CpH": "cyclopentadiene, C5H6", "Cp": "cyclopentadienyl, C5H5"}, "face": "HfN(100)", "about": "Part of a network of reactions for the thermal atomic layer deposition of HfN on itself. The slab was cut from the crystal at rev-vdW-DF2's lattice (a = 4.529 Å), and is 6.9 Å thick, with its lowest 50% of atoms held and Hf and N outermost. In rev-vdW-DF2 it had the lowest surface energy of 6 endings with the film's own formula, of 6 low-index faces that aren't polar, each in its smallest cell. In rev-vdW-DF2's tests of this slab with Cl, CO and an adatom, a finer k-mesh than the energies' moved an energy of adsorption by up to 0.02 eV (1.1%), a wider cell (where the site was the same) by 0.01 eV (0.6%), and more held layers by 0.07 eV (3.0%), where the percentages are of those energies' mean size. Its low work function can bring the program's warning of density in the vacuum, but 7.5 Å more vacuum moved the energies of NH₃, NH₂ and Br by at most 0.001 eV (0.1% of their binding). Vibrations are taken on a rigid slab, so by the reduced mass the stretch of a bond to one of its N, other than H's, can be a quarter or more too low.", "method": "Plane-wave PAW DFT in our DFT code. rev-vdW-DF2 made the structures and vibrations, from starts that learned potentials proposed, and r²SCAN+rVV10, optB88-vdW and RPBE are single points on those structures. optB88-vdW is close kin to rev-vdW-DF2, so their agreement shows little, and RPBE has no dispersion, so it binds large fragments too weakly. A star marks what is adsorbed. Each fragment is alone in its cell on a clean face, where a film that grows is crowded and rough. Energies are electronic, with no zero-point energy unless they say so. The slab is Hf40N40, with its lowest 40 atoms held, in a cell of 1.03 nm² by 25 Å, with a dipole correction. Its k-mesh is 2×2 shifted for structures and 3×3 for energies, which are extrapolated from a Gaussian smearing of 0.2 eV. Each energy had a search for lower electronic states. rev-vdW-DF2's also tested for a magnet, and the other methods have spin only where it found one. Wavenumbers are with the slab held still, so by the reduced mass the stretch of a bond to one of its atoms is too low, by up to about half where that atom is much the lighter. Reactants and products are each at their lowest found, and apart, from runs that aren't among those timed here. Free molecules and solids were relaxed in rev-vdW-DF2 too, in cells and meshes of their own, and each method has one cutoff for them and the slab. Atoms count as bonded within 1.22 times the sum of their covalent radii plus 0.1 Å, and hollows of different stacking aren't told apart.", "search": "The learned potential PET-MAD began 18 scans and 40 guesses with the bonds half made, and refined the lowest, which it also tried at 24 other places. Another learned potential climbed from 32 copies of the lowest tops. DFT tried 4 of the lowest paths, and a lower one may exist. Moves between sites and conformers are taken to be faster than the step. One calculator jumped between all these structures, which is the likely cause of any warning on its trajectory's energy.", "known_errors": ["Against 15 barriers of small molecules on Ru, Rh, Ir and NiAl, derived from measurements (three are those of functionals that match molecular beams, one of them RPBE), the mean absolute error was 0.41 eV (46% of the mean size) in rev-vdW-DF2, 0.50 (55%) in r²SCAN+rVV10, 0.35 (39%) in optB88-vdW and 0.16 (18%) in RPBE. On average rev-vdW-DF2 put the 7 from the gas 0.56 eV (77%) too low, the 5 splittings on the surface 0.29 eV (31%) too low and the 3 recombinations 0.28 eV (22%) too high. In rev-vdW-DF2, 29 differences between them of over 0.2 eV (0.87 on average) were 58% off, and 86% had the right sign. So rev-vdW-DF2 missed our pass mark (0.2 eV and 25%, with differences under 50% off and 85% right in sign). RPBE met it. Trends between faces are barely tested. No measured case had a halogen, a precursor or a large ligand, or was on Mo or a silicide.", "A random 162 steps were searched again on PET-MAD alone, about three times as hard and from another seed. In rev-vdW-DF2 its top was over 0.1 eV lower (about 14% of a typical barrier) in 24, and that much higher in 11. Only 10 of the lower ones were converged saddles that lead to the products, and those were at most 0.5 eV lower.", "As a test of the program alone, VASP made r²SCAN+rVV10 single points on the same structures for 1099 steps of smaller fragments without spin. Its barriers differed from our DFT code's by a mean 0.004 eV (0.6% of their mean size), and by at most 0.03."], "outcome": "The top is a saddle that was converged on DFT's forces, with a negative curvature along its mode. DFT relaxations from its two sides gave the structures before and after it. Those could stop at 0.05 eV/Å, so either may be a shelf and no true minimum.", "top_above_the_reactants_eV": {"rev-vdW-DF2": 0.8, "r²SCAN+rVV10": 0.9, "optB88-vdW": 0.81, "RPBE": 0.85, "range": "0.10 eV, 12% of their mean size (0.10 eV without RPBE)"}, "top_above_the_free_molecule_eV": {"rev-vdW-DF2": -0.92, "r²SCAN+rVV10": -1.36, "optB88-vdW": -1.11, "RPBE": 0.22, "range": "1.58 eV, 175% of their mean size (0.44 eV without RPBE)", "signs": "differ, but only by RPBE's"}, "reaction_energy_eV": {"rev-vdW-DF2": -0.61, "r²SCAN+rVV10": -0.62, "optB88-vdW": -0.63, "RPBE": -0.65, "range": "0.04 eV, 6% of their mean size (0.02 eV without RPBE)", "signs": "agree"}, "rates": {"about": "By transition-state theory, at kT/h over the highest in free energy of the top and the two sides, with no tunnelling, diffusion or count of equivalent paths. Where two fragments meet, a constant is per site, and is to be multiplied by both coverages. The adsorbate's atoms vibrate harmonically on a rigid slab, with imaginary modes and those under 50 cm⁻¹ raised to that, which understates the entropy of what is loosely bound.", "°C": [200, 300, 400], "forward": {"rev-vdW-DF2_zero_point_change_to_the_top_eV": -0.14, "rev-vdW-DF2_prefactor_over_the_top_at_300_°C_per_s": "2.9e+13", "log10_rate_constant_per_s": {"rev-vdW-DF2": [6.3, 7.6, 8.6], "r²SCAN+rVV10": [5.3, 6.8, 7.9], "optB88-vdW": [6.2, 7.5, 8.5], "RPBE": [5.8, 7.2, 8.3], "range": [1.0, 0.8, 0.7], "range_without_RPBE": [1.0, 0.8, 0.7]}}, "backward": {"rev-vdW-DF2_zero_point_change_to_the_top_eV": -0.02, "rev-vdW-DF2_prefactor_over_the_top_at_300_°C_per_s": "1.2e+12", "log10_rate_constant_per_s": {"rev-vdW-DF2": [-2.8, -0.2, 1.7], "r²SCAN+rVV10": [-3.9, -1.1, 0.9], "optB88-vdW": [-3.0, -0.4, 1.5], "RPBE": [-3.7, -0.9, 1.0], "range": [1.1, 0.9, 0.8], "range_without_RPBE": [1.1, 0.9, 0.8]}}, "from_the_gas": {"about": "Of an ideal gas that is trapped at every collision, and then either leaves or takes this step, on 15 sites a nm².", "collisions_per_site_and_s_at_10_Pa": [9900.0, 9000.0, 8300.0], "log10_chance_per_collision": {"rev-vdW-DF2": [0.0, 0.0, 0.0], "r²SCAN+rVV10": [0.0, 0.0, 0.0], "optB88-vdW": [0.0, 0.0, 0.0], "RPBE": [-5.5, -5.2, -5.0], "range": [5.5, 5.2, 5.0], "range_without_RPBE": [0.0, 0.0, 0.0]}}}, "in_rev-vdW-DF2": {"apart": {"CpH*": "C to 1 Hf (×4); H to 1 Hf", "(Cp)*": "C to 1 Hf (×2)", "H*": "H to 1 Hf"}, "along_the_path": {"before": {"eV_against_the_top_on_the_structures_mesh": -0.79, "parting_C7–H9_Å": 1.13, "bonded": "C to 1 Hf (×4); H to 1 Hf"}, "top": {"eV_against_the_top_on_the_structures_mesh": 0.0, "parting_C7–H9_Å": 1.68, "bonded": "C to 1 Hf (×4); H to 1 Hf"}, "after": {"eV_against_the_top_on_the_structures_mesh": -0.99, "parting_C7–H9_Å": 2.84, "bonded": "C to 1 Hf; H to 1 Hf"}}, "at_the_top": {"bonds_to_the_slab_Å": {"C1–Hf(s)": [2.68], "C3–Hf(s)": [2.68], "C5–Hf(s)": [2.65], "H9–Hf(s)": [1.92], "C10–Hf(s)": [2.65]}, "own_bonds_Å": {"C1–C3": 1.39, "C3–C5": 1.47, "C5–C7": 1.47, "C1–C10": 1.47, "C7–C10": 1.47}, "bader_charge_e": -1.18, "bader_charges_e": {"C1": -0.16, "C3": -0.16, "C5": -0.26, "C7": 0.01, "C10": -0.26}, "work_function_eV": {"clean": 2.87, "with_it": 3.19}, "d_band_centre_of_the_bonded_atoms_when_clean_eV": 1.44, "largest_move_of_a_slab_atom_Å": 0.19, "wavenumbers_cm-1": "865i 82 91 111 218 246 317 527 587 604 651 684 696 790 792 832 910 923 969 1010 1016 1058 1217 1232 1293 1347 1446 1651 3012 3014 3073 3082 3093", "structure_Å": "C1 0.00 0.00 2.41; H2 1.08 0.17 2.46; C3 -0.62 -1.24 2.41; H4 -0.11 -2.20 2.46; C5 -2.08 -1.07 2.48; H6 -2.68 -1.78 3.06; C7 -2.27 0.36 2.72; H8 -2.94 0.70 3.51; H9 -3.57 1.01 1.87; C10 -1.01 1.06 2.48; H11 -0.79 1.97 3.06; Hf(s) 0.37 -0.96 -0.07; Hf(s) -2.64 -1.91 0.04; Hf(s) -3.73 1.10 -0.04; Hf(s) -0.68 2.03 0.03"}}, "notes": ["No barrier was sought between the gas and its adsorbed state."], "run_times": ["a search for a fragment's poses with the learned potential PET-MAD (91 atoms): 639 s on 16 vCPUs (Intel Xeon).", "a search for a step's saddles with the learned potential PET-MAD (91 atoms): 1,454 s on 16 vCPUs (Intel Xeon).", "rev-vdW-DF2 search for a saddle and its ends in our DFT code, with the learned potential PET-MAD choosing the steps, 2 runs (91 atoms): 592 to 2,967 s each on 16 vCPUs (AMD EPYC, Intel Xeon).", "rev-vdW-DF2 relaxation of a slab in our DFT code (80 atoms): 41 s on 16 vCPUs (AMD EPYC).", "rev-vdW-DF2 single point on a slab in our DFT code, with a search for lower electronic states, 3 runs (80 to 91 atoms): 50 to 641 s each on 16 vCPUs (AMD EPYC, Intel Xeon).", "r²SCAN+rVV10 single point on a slab in our DFT code, with a search for lower electronic states, 2 runs (80 to 91 atoms): 185 to 264 s each on 16 vCPUs (AMD EPYC).", "optB88-vdW single point on a slab in our DFT code, with a search for lower electronic states, 2 runs (80 to 91 atoms): 68 to 87 s each on 16 vCPUs (AMD EPYC).", "RPBE single point on a slab in our DFT code, with a search for lower electronic states, 2 runs (80 to 91 atoms): 60 to 63 s each on 16 vCPUs (AMD EPYC).", "searches for saddles and their ends with a learned potential, and not DFT (91 atoms): 17 s on one shared H100.", "rev-vdW-DF2 force constants of an adsorbate by finite differences in our DFT code, 2 runs (91 atoms): 755 to 1,020 s each on 16 vCPUs (AMD EPYC)."]}